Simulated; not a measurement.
{"formula": "Ti3SeCl7", "space_group": "P3", "property": "relaxed structure and formation energy", "method": {"name": "r²SCAN+U+rVV10 (U = 1.4 eV on Ti)", "program": "dft", "known_error": "On oxides and halides with a U in our tests, it missed measured formation enthalpies by 0.03 eV per atom and volumes by 2% on average. Its competing phases and elements may have used any of our builds. Put on one zero, their energies agreed within 0.13 meV per atom in nine of ten, but about one magnetic run in fifty ended in another state."}, "notes": ["A learned potential took the relaxation's first steps, and DFT finished it. No distortion of lower symmetry was looked for, except any that an order of spins or orbitals brings, so the crystal may be unstable against one.", "The hull is built from a list of measured and predicted phases of these elements, in the same method. Most of those were relaxed by a learned potential and then loosely by DFT, which in a few left the potential's cell as it was.", "The energies of the metals with a U, and of O₂, F₂ and Cl₂, each have a shift that is fitted to measured formation enthalpies.", "A label such as Cl1 counts that element's sites, in the structure's order.", "The formation energy is relative to Ti's fitted energy, trigonal Se and Cl₂'s fitted energy.", "In our tests on five chlorides and bromides, the gap in r²SCAN with a U was up to 1.5 eV too narrow.", "r²SCAN+U+rVV10 can choose the wrong magnetic order, or give one to a crystal that really has none.", "A U can give moments to a compound with one d electron that really has none, as it does the metal SrVO₃, and VO₂, whose ions really pair.", "With a U, an order of the d orbitals can distort a crystal far more than it really does."], "caution": "Some of these results are doubtful; see the notes after them.", "structure": {"cell": {"a": 7.107, "c": 5.954}, "sites": [["Ti", "3d", 0.1595, 0.3195, 0], ["Se", "1a", 0, 0, 0.2667], ["Cl", "1b", "1/3", "2/3", 0.7569], ["Cl", "3d", 0.0112, 0.5022, 0.2188], ["Cl", "3d", 0.3246, 0.1701, 0.7636]], "relaxed_in": "r²SCAN+U+rVV10 (U = 1.4 eV on Ti)", "before_relaxation": {"source": "a calculated one, made by putting other elements into a structure from the Materials Project or the Crystallography Open Database and relaxing it with the learned potential PET-OMat", "space_group": "P3m1", "cell": {"a": 6.997, "c": 6.407}, "sites": [["Ti", "3d", 0.1502, 0.8498, 0], ["Se", "1a", 0, 0, 0.266], ["Cl", "1b", "1/3", "2/3", 0.7854], ["Cl", "3d", 0.4962, 0.5038, 0.1979], ["Cl", "3d", 0.8382, 0.1618, 0.7706]]}}, "values": {"formation_energy_eV_per_atom": -1.789, "energy_above_hull_meV_per_atom": 10, "band_gap_eV": 1.52, "gap_is_direct": false, "least_direct_gap_eV": 1.59, "density_g_per_cm3": 3.0, "volume_Å3_per_atom": 23.68, "magnetic_order": "ferromagnetic", "kind_of_order_is_decided_in_this_method": false, "net_moment_μB_per_formula_unit": 3.0, "dimensions_of_bonding": 2, "is_polar": true, "nearest_neighbours_Å": {"Ti–Cl": 2.39, "Ti–Se": 2.53}, "neighbours": {"Ti": "5 Cl at 2.39 to 2.58 Å and 1 Se at 2.53 Å [TiCl₅Se octahedron, angles 84 to 94°]", "Se": "3 Ti at 2.53 Å", "Cl1": "3 Ti at 2.58 Å", "Cl2": "2 Ti at 2.42 and 2.46 Å (99° apart)", "Cl3": "2 Ti at 2.39 and 2.47 Å (89° apart)"}, "shortest_distances_of_other_pairs_Å": {"Ti–Ti": 3.41}, "lowest_mixture_of_other_formulas": [{"formula": "TiCl3", "space_group": "P-1", "share_of_atoms": 0.849, "formation_energy_eV_per_atom": -1.898, "structure_is_from": "the Materials Project"}, {"formula": "Ti2Se3", "space_group": "P-31c", "share_of_atoms": 0.151, "formation_energy_eV_per_atom": -1.247, "structure_is_from": "the Materials Project"}], "energy_above_that_mixture_meV_per_atom": 10}, "notes_on_the_results": {"notes": ["Opposed spins lay about as low or lower in the rougher runs, and that order may not have been relaxed in the structure by which parallel spins then gained, so the kind of order isn't decided.", "The crystal's relaxation began in space group P3m1 with 11 atoms in the primitive cell, and didn't keep that symmetry.", "Through its 1 Se and 5 Cl, Ti shares edges with 4 Ti.", "The strongest bonds, judged by their lengths, form layers, and the shortest contact between those is Se–Cl at 3.57 Å.", "Another structure of this formula, one built by analogy with a form of Nb₃TeCl₇, in space group P321, lies 1 meV per atom below the crystal, which counts as a tie, and has nearly the same volume.", "Occupations of the d shells' natural orbitals, out of 1 for each spin, with U = 1.4 eV on Ti: Ti, majority 0.94, 0.30, 0.25, 0.15, 0.11 and minority 0.25, 0.22, 0.09 × 2, 0.07.", "The electrons with a U may settle in several states, and this is the lowest that a search found in this cell. The orbitals with a U have less symmetry than the starting structure, and the atoms were free to follow.", "The band gap is indirect, from a point near k = (0.44, 0.06, 0.14) to A. Both edges of the gap belong to the majority spin. The least direct gap within one spin lies at a point near k = (0.45, 0.01, 0.15). Here k is in the reciprocal axes of the conventional cell."]}, "run_times": {"relaxation_and_ground_state": ["The learned potential PET-MAD, first guess at the structure, which DFT may not use (11 atoms): 14 s on 4 vCPUs (Intel Xeon).", "r²SCAN+U+rVV10 single point, 7 runs: from 16 s (11 atoms, 48 k-points, light settings) to 27 s (22 atoms, 24 k-points, spin-polarised, light settings) on 4 vCPUs (Intel Xeon), summing to 2.4 min.", "r²SCAN+U+rVV10 single point, 34 runs (spin-polarised): from 7 s (11 atoms, 36 k-points, light settings) to 28 s (11 atoms, 180 k-points) on 16 vCPUs, summing to 7.5 min.", "r²SCAN+U+rVV10 relaxation, 13 runs (spin-polarised): from 11 s (11 atoms, 36 k-points, 2 steps) to 2.8 min (44 atoms, 48 k-points, 2 steps) on 16 vCPUs, summing to 14 min.", "r²SCAN+U+rVV10 search for the lowest filling of the orbitals, 2 runs (spin-polarised, light settings): 2.5 min (11 atoms, 12 k-points) and 10 min (22 atoms, 6 k-points) on 4 vCPUs (Intel Xeon).", "r²SCAN+U+rVV10 single point with band energies, 3 runs (11 atoms, 180 k-points, spin-polarised): from 23 s (bands at 34 k-points) to 36 s (bands at 148 k-points) on 16 vCPUs (AMD EPYC), summing to 89 s.", "Together these used 7.1 vCPU-hours."]}}